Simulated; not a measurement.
{"formula": "Mg4RhGa", "space_group": "C2/c", "property": "plasma frequency and Fermi velocity", "method": {"name": "r²SCAN", "program": "The DFT code and BoltzTraP2 26.3.1", "known_error": "In our tests on 28 metals, its plasma frequencies missed the measured ones by 13% in the median and were mostly too high, most of all in the magnets Fe and FeSn, at 1.7 and 2.6 times the measured."}, "notes": ["BoltzTraP2 interpolated the bands from 5261 irreducible k-points. The sums over the Fermi surface are at 300 K, without spin–orbit coupling. The plasma frequency is Drude's, unscreened. All electrons are taken to have one mean free path λ, which isn't calculated. Correlations that make electrons heavier are left out."], "structure": {"cell": {"a": 8.08, "b": 12.034, "c": 5.509, "beta": 115.85}, "sites": [["Mg", "8f", 0.1133, 0.1753, 0.0697], ["Mg", "8f", 0.2099, 0.4305, 0.3136], ["Rh", "4e", 0, 0.0052, 0.25], ["Ga", "4e", 0, 0.6304, 0.25]], "relaxed_in": "r²SCAN", "starting_structure": "a calculated one from the Alexandria database"}, "values": {"plasma_frequency_eV": 3.73, "rms_fermi_velocity_1e5_m_per_s": 5.24, "resistivity_times_mean_free_path_1e-16_ohm_m2": 20.2, "lowest_plasma_frequency_eV": 3.21, "highest_plasma_frequency_eV": 4.05, "resistivity_times_mean_free_path_along_best_axis_1e-16_ohm_m2": 16.6, "resistivity_times_mean_free_path_along_worst_axis_1e-16_ohm_m2": 28.3}, "ground_state": {"method": "r²SCAN", "program": "dft", "energy_above_hull_meV_per_atom": 138, "magnetic_order": "none"}, "notes_on_the_results": {"notes": ["The plasma frequency is 4.05 eV at 8° from the normal to the bc plane, 3.87 along b and 3.21 at 8° from c, with a root mean square of 3.73. On their own k-mesh, these sums have 0.39 states per eV and atom at the Fermi level.", "The resistivity times λ is 16.6 × 10⁻¹⁶ Ω m² at 12° from the normal to the bc plane, 18.8 along b and 28.3 at 12° from c, with a harmonic mean of 20.2."]}, "run_times": {"this_property": ["r²SCAN single point with band energies, 11 runs (12 atoms, 192 k-points): from 14 s (bands at 104 k-points) to 1.7 min (bands at 1,777 k-points) on 16 vCPUs (Intel Xeon), summing to 8.7 min.", "BoltzTraP2, band interpolation and Boltzmann transport, 4 runs (12 atoms, 7 bands): from 4 s (104 irreducible k-points) to 25 s (1,777 irreducible k-points) on 4 vCPUs (AMD EPYC), summing to 47 s.", "BoltzTraP2, band interpolation and Boltzmann transport (12 atoms, 7 bands, 5,261 irreducible k-points): 65 s on 32 vCPUs (AMD EPYC).", "Together these used 3.0 vCPU-hours."]}}